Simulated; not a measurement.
{"formula": "Sc5SiTe4", "space_group": "I4/m", "property": "magnetic moments under pressure", "method": {"name": "r²SCAN, from cells of slightly less and more volume with the shape and atoms relaxed, at 0 K", "program": "dft", "known_error": "In our tests of r²SCAN on three strongly magnetic metals, the net moment's fall with pressure was within 12% of the measured one in two of them, but three times too small in YFe₂, and in 29 crystals whose d ln m/d ln V was 1 or more, another meta-GGA found no magnetic order in half, and typically differed by a factor of two in the rest."}, "notes": ["The values leave out spin–orbit coupling."], "caution": "The crystal's structure or ground state is in some doubt; see the notes after the results.", "structure": {"cell": {"a": 9.244, "c": 5.775}, "sites": [["Sc", "2a", 0, 0, 0], ["Sc", "8h", 0.2337, 0.408, 0], ["Si", "2b", 0, 0, 0.5], ["Te", "8h", 0.0932, 0.6948, 0]], "relaxed_in": "r²SCAN", "starting_structure": "a calculated one from the Alexandria database"}, "values": {"log_moment_slope_with_log_volume": 0.88, "hydrostatic_bulk_modulus_GPa": 63.6}, "ground_state": {"method": "r²SCAN", "program": "dft", "energy_above_hull_meV_per_atom": 23, "magnetic_order": "ferromagnetic", "kind_of_order_is_decided_in_this_method": false}, "notes_on_the_results": {"notes": ["With 2% less and more volume (steps of 0.02 in ln V), and the shape and atoms relaxed, in the same magnetic order, the pressure changes by +1.34 and −1.21 GPa, which is a bulk modulus of 63.6 GPa. Each 1% of volume changes a by 0.37% and c by 0.26%.", "The integral of the spin density's size, which is 0.08 μB per atom, changes by −1.83% when squeezed and by +1.71% when stretched, so d ln m/d ln V is 0.88. The net moment changes by −0.007 and +0.007 μB per formula unit.", "The remaining notes are on the crystal's structure and ground state.", "The magnetic order is undecided, since the lowest states are too close to rank with confidence. DFT often gives a metal weak moments that the real one lacks, so this one's may not be real."]}, "run_times": {"this_property": ["r²SCAN relaxation in a fixed cell, 5 runs (10 atoms, 360 k-points, spin-polarised): from 16 s (1 step) to 34 s (4 steps) on 16 vCPUs (AMD EPYC), summing to 2.3 min."]}}